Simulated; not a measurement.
{"property": "XPS core-level shifts at a defect", "host": "zinc-blende GaAs", "formula": "GaAs", "space_group": "F-43m", "defect": "As on a site of Ga next to O on a site of As", "symbol": "As_Ga–O_As(-1)", "charge": -1, "series": ["Core-level shifts of O in zinc-blende GaAs", "Core-level shifts of the host's atoms around a guest on a site of As next to As on a site of Ga in zinc-blende GaAs"], "method": "Every value is calculated by DFT, and not measured, in the plane-wave PAW program VASP 6.6.1. The cell has 216 sites, on a lattice from r²SCAN in our DFT code, with one mean-value k-point, a cutoff of 410 eV, a finer grid for the density than usual and the PAW files As_GW, Ga_GW and O. The Ga that gets a hole has Ga_d_GW instead, whose d shell is in the valence, both with the hole and without, but not in the relaxation or the table of atoms. The start is the lowest state of this charge in an earlier search of many sites, shapes and spins, in r²SCAN and HSE06. Its relaxation is in the meta-GGA r²SCAN, as a closed shell. That state's bonds, charges and core levels are used to choose at most three atoms, within 5.5 Å of the defect. On that structure, r²SCAN, the screened hybrid HSE06 and the GGA PBEsol give each one's binding energy as the difference of two total energies (ΔSCF), without and with a whole core hole. Its electron leaves the cell, the valence electrons relax, and the atoms and the other core electrons are held. The hole has no spin, and there is no spin–orbit coupling. Such an energy holds a constant of the PAW file, so only its shift is given, from a reference in the same supercell. Our own code aligns each cell with the perfect one by its far atoms' core levels, and takes out the potential of a charged defect's images, as Kumagai and Oba's point charges (Phys. Rev. B 89, 195205) in the crystal's calculated static permittivity. Bader charges are from critic2, with the smooth valence density summed in the whole density's basins, so they can differ from all-electron ones. The warm-ups start from neutral atoms' density, which in a charged cell draws a harmless warning from VASP's mixer (BRMIX).", "definitions": "A positive shift is to a higher binding energy. It's that between two peaks of one sample, with one Fermi level, in the limit of few defects. A defect that moves the Fermi level also moves all the peaks together, which isn't counted. A charged defect's own potential is counted, with no screening by free carriers or by a nearby defect of the other sign. The initial-state part is from the Kohn–Sham core level in the ground state, and the screening part is the rest, which is negative where the electrons screen the hole better than at the reference. The final state is the one that an SCF with a closed shell reached, and there are no satellites, widths or intensities. Few atoms lie beside a dilute defect, so a shift doesn't show that its peak could be seen. A small v is a vacancy.", "lab_check": "This method missed its lab check, whose mark was a mean miss of 25%. On 36 shifts of a host's atom with one or two known bonds changed, r²SCAN's mean miss was 0.63 eV, or 56% of the measured shifts' mean size (59% in HSE06 and 52% in PBEsol). Of the 34 that were measured at 0.3 eV or more, it gave 33 the right sign and 1 almost no shift, but it gave the smaller shift of Si–H in silicon the wrong sign. All are lines of O, C, Si, Ge or As, so no metal's line was checked, and none was measured at a lone defect in a bulk crystal. They are of the same bond at a surface, at an interface or in a film, where its strain, screening and charge differ. Our shift was too large in 13 of the 14 where our defect was charged (mostly O–H), and too small in 15 of the 22 where it was neutral. On 6 shifts between two forms of a guest, mostly in heavily doped or implanted samples, r²SCAN's mean miss was 2.55 eV (89%), with every sign right. Most of that miss is from two shifts in SiO₂ between forms of opposite charge, which it made about 2.5 times too large.", "known_error": "In our tests in r²SCAN, a cell about twice as large moved 35 shifts at 16 charged defects by a mean 0.02 eV (1.5% of their mean size) and at most 0.08, and 12 shifts at 6 neutral ones by a mean 0.04 eV (6%) and at most 0.15, at a deep defect in silicon. A cutoff of 600 eV with harder PAW files for the light elements moved 20 shifts by a mean 0.01 eV (0.7%). Like atoms' core levels in the perfect cells differ by up to 0.04 eV, and mostly by under 0.01, so a shift of under 0.1 eV means little. Searching 61 defects again, with three times the random moves, found a lower state at 7 of their 183 stable charges (4%).", "notes": ["With one k-point, atoms that should be alike beside a deep defect in silicon can differ in their places and shifts, and the most shifted of them is the one given. This host's narrow gap probably gives it the same error.", "This PAW file for As freezes the shallow 3d shell that holds the hole, which can put its shifts off, above all beside O or F. ", "r²SCAN gives the Ga with one O at GaAs's neutral interstitial O a 2p shift of −0.21 eV, but the 3d shifts measured at oxidised GaAs have the other sign, at +0.45 and +1.0 eV (Landgren 1984, 10.1116/1.582823). That isn't in the lab check's score, as the number of O on those Ga is unsure."], "lines": [{"line": "O 1s", "atom": "O2", "which": "the defect's own O", "neighbours_in_r²SCAN": "2 Ga at 1.89 Å", "Bader_charge_in_r²SCAN_e": -1.16, "against": "the line of O_As(+1) in the same crystal", "note": "With the hole in the reference the far atoms feel only part of the charge that they do of a hole in the perfect crystal (73% in PBEsol). So some charge may have fallen towards that hole, or another final state may lie close by, and this shift is less sure.", "shift_eV": {"r²SCAN": -1.51, "HSE06": -1.56, "PBEsol": -1.37}, "agreement_between_methods": "The three methods agree on the sign. They span 0.19 eV, or 13% of their mean size.", "parts_in_r²SCAN_eV": {"initial_state": -1.56, "screening": 0.05}, "alignment_and_images_included_in_r²SCAN_eV": -0.33, "reference_sites_in_r²SCAN": [{"neighbours": "3 Ga at 2.02 Å", "Bader_charge_e": -1.17}]}, {"line": "As 3d", "atom": "As1", "which": "part of the defect itself, on no site of As's own or sharing one", "neighbours_in_r²SCAN": "3 As at 2.50 to 3.03 Å, 1 Ga at 2.67 Å and 1 O at 2.75 Å", "Bader_charge_in_r²SCAN_e": 0.09, "against": "the line of As in the perfect crystal", "note": "With the hole the far atoms feel only part of the charge that they do of a hole in the perfect crystal (69% in PBEsol). So some charge may have fallen towards that hole, or another final state may lie close by, and this shift is less sure.", "shift_eV": {"r²SCAN": 0.13, "HSE06": 0.15, "PBEsol": 0.11}, "agreement_between_methods": "The three methods agree on the sign. They span 0.04 eV, or 31% of their mean size.", "parts_in_r²SCAN_eV": {"initial_state": 0.32, "screening": -0.19}, "alignment_and_images_included_in_r²SCAN_eV": -0.2, "reference_sites_in_r²SCAN": [{"neighbours": "4 Ga at 2.45 Å", "Bader_charge_e": -0.67}]}, {"line": "Ga 2p", "atom": "Ga3", "which": "the Ga whose bonds the defect changes most, or one of several such, which is on or near a site of its own, 1.9 Å from the nearest part of the defect", "neighbours_in_r²SCAN": "1 O at 1.89 Å and 3 As at 2.44 to 2.56 Å", "Bader_charge_in_r²SCAN_e": 0.96, "against": "the line of Ga in the perfect crystal", "shift_eV": {"r²SCAN": -0.15, "HSE06": -0.14, "PBEsol": -0.17}, "agreement_between_methods": "The three methods agree on the sign. They span 0.03 eV, or 20% of their mean size.", "parts_in_r²SCAN_eV": {"initial_state": -0.35, "screening": 0.2}, "alignment_and_images_included_in_r²SCAN_eV": -0.2, "reference_sites_in_r²SCAN": [{"neighbours": "4 As at 2.45 Å", "Bader_charge_e": 0.67}]}], "structure_in_r²SCAN": {"shape": "One As lies 0.76 Å from a 4-fold site of Ga, with 3 As at 2.50 to 3.03 Å, 1 Ga at 2.67 Å and 1 O at 2.75 Å. One O lies 0.86 Å from a 4-fold site of As, with 2 Ga at 1.89 Å. Those two atoms are 2.75 Å apart.", "largest_force_eV_per_Å": 0.04, "triplet_above_the_closed_shell_at_this_structure_and_k_point_eV": 0.95, "nearest_and_most_shifted_atoms": {"columns": "atom, x, y and z (Å from the defect's middle), Bader charge (e), and initial-state shift (eV; As 3d, Ga 2p and O 1s) from its own site in the perfect crystal, or for one of the defect's own atoms from its reference. The initial-state shifts of Ga are rough here, with the d shell frozen, which has moved them by up to 0.6 eV, or more than their size", "rows": ["As1 1.125 -0.561 0.560 +0.09 +0.32", "O2 -1.125 0.561 -0.560 -1.16 -1.56", "Ga3 -1.865 1.572 0.851 +0.96 -0.29", "Ga4 -1.865 -0.851 -1.571 +0.96 -0.28", "As5 2.561 -2.399 -0.344 -0.52 +0.10", "As6 2.562 0.345 2.399 -0.52 +0.10", "Ga7 1.146 1.328 -1.329 +0.69 +0.03", "As8 -0.233 -2.476 2.475 -0.58 -0.78", "As9 -3.238 3.184 -0.354 -0.67 -0.29", "As10 -3.238 0.353 -3.184 -0.67 -0.29", "As11 -0.241 2.954 -2.955 -0.63 -0.27", "As12 -3.149 0.265 2.496 -0.68 -0.24", "As13 -3.150 -2.498 -0.264 -0.68 -0.24", "Ga14 3.994 -1.081 -1.819 +0.65 -0.35", "Ga15 3.993 1.819 1.080 +0.65 -0.35", "As16 -0.379 3.023 2.345 -0.68 -0.14", "As17 2.529 3.163 -0.329 -0.67 -0.36", "As18 2.531 0.329 -3.164 -0.67 -0.36", "Ga19 -1.710 -1.197 3.890 +0.65 -0.37", "Ga20 -1.710 -3.891 1.196 +0.65 -0.37", "Ga21 0.990 -3.941 3.941 +0.64 -0.43"]}, "references": {"O_As(+1)": "One O lies 0.49 Å from a 4-fold site of As, with 3 Ga at 2.02 Å."}, "primitive_cell_Å": ["2.8340 -2.8341 0.0000", "-2.8340 0.0000 -2.8340", "2.8340 2.8341 0.0000"], "supercell_matrix": [[3, 6, 3], [3, 0, 3], [3, 0, -3]], "nearest_image_Å": 17}, "run_times": ["r²SCAN relaxation in VASP, with core levels and a triplet's single point, 2 runs (216 atoms): 3,541 to 14,575 s each on 16 vCPUs (AMD EPYC).", "r²SCAN relaxation of the perfect cell in VASP, with core levels (216 atoms): 655 s on 16 vCPUs (AMD EPYC).", "r²SCAN single point in VASP, and its Bader charges in critic2, 3 runs (216 atoms): 820 to 1,063 s each on 16 vCPUs (AMD EPYC, Intel Xeon).", "r²SCAN single points without a core hole and with each, in VASP, from a semilocal warm-up, 5 runs (216 atoms): 730 to 1,661 s each on 16 vCPUs (AMD EPYC).", "HSE06 single point without a core hole, in VASP, from a semilocal warm-up, 5 runs (216 atoms): 1,531 to 3,657 s each on 16 vCPUs (AMD EPYC, Intel Xeon).", "HSE06 single point with a core hole, in VASP, from a semilocal warm-up, 6 runs (216 atoms): 1,613 to 2,439 s each on 16 vCPUs (AMD EPYC, Intel Xeon).", "PBEsol single points without a core hole and with each, in VASP, from a semilocal warm-up, 5 runs (216 atoms): 564 to 1,186 s each on 16 vCPUs (AMD EPYC, Intel Xeon).", "PBEsol single point without a core hole, in VASP, from a semilocal warm-up (216 atoms): 140 s on 16 vCPUs (Intel Xeon)."]}